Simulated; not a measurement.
{"formula": "MgPdPt2", "space_group": "P4/mmm", "property": "optical response and colour of a metal", "method": {"name": "r²SCAN", "program": "dft", "known_error": "In our tests on 21 metals, its reflectance near 633 nm missed the measured one by 4 percentage points in the median, but by 19 to 28 in copper, TiN and AuAl₂, and in an earlier test by 38 in VN."}, "notes": ["The spectrum is that of independent particles, without local fields or spin–orbit coupling. The free electrons' damping isn't calculated, but taken as 0.1 eV. The transitions between bands are smeared by 0.1 eV, and their lifetimes, which would smooth peaks and dips, are left out.", "A reflectance is a flat surface's at normal incidence, and the colour is that of its mirror reflection in daylight. They and ε are means over polarisations. The film is free-standing and has that mean ε, and the sunlight is AM1.5G. The sphere is far smaller than the wavelength, and a value for a range is a mean over photon energy.", "The lowest plasmon is taken as the first energy at which ε₁ rises through zero with an ε₂ under 2, or under 5 if that zero is sharp."], "values": {"unscreened_plasma_energy_of_free_electrons_eV": 6.32, "least_unscreened_plasma_energy_over_polarisations_eV": 6.06, "polarisation_of_plasmon_and_onset": "none, as they are those of the mean ε", "lowest_plasmon_eV": null, "interband_onset_eV": null, "reflectance_percent": {"450 nm": 64, "550 nm": 62, "633 nm": 64, "650 nm": 65}, "permittivity_at_633_nm": {"ε1": -9.1, "ε2": 19}, "interband_ε2": {"0.5 eV": 48, "0.75 eV": 42, "1 eV": 39, "1.25 eV": 28, "1.5 eV": 26, "2 eV": 18, "3 eV": 11, "5 eV": 5.1}, "plasmonic_quality_−ε1/ε2_at_633_nm": 0.48, "colour_CIELAB": {"L*": 83, "a*": 1, "b*": -1, "C*": 2}, "sunlight_absorbed_by_an_opaque_piece_percent": 30, "daylight_through_a_10_nm_film_percent": 22, "width_of_hyperbolic_range_eV": 0.0, "absorption_of_a_small_sphere_in_water_um2_per_um3": {"400 to 700 nm": 16, "700 to 1350 nm": 3.9}, "mean_interband_ε2_from_800_to_2500_nm": 36}, "structure": {"cell": {"a": 3.918, "c": 3.953}, "sites": [["Mg", "1a", 0, 0, 0], ["Pd", "1c", 0.5, 0.5, 0], ["Pt", "2e", 0, 0.5, 0.5]], "relaxed_in": "r²SCAN", "starting_structure": "a calculated one from the Open Quantum Materials Database"}, "ground_state": {"method": "r²SCAN", "program": "dft", "energy_above_hull_meV_per_atom": 3, "magnetic_order": "none"}, "notes_on_the_results": {"notes": ["The DFT code found the electrons' ground state again for the spectrum, with its own PAW datasets, at the structure that an earlier build had relaxed. The spectrum's ε₁ includes, at each photon energy, the part from the empty bands above those that are summed, and from the atoms' cores where their datasets allow that.", "The free electrons' plasma energy is 6.32 eV (6.4 across c and 6.1 along c). The mean ε₁ first rises through zero at 7.13 eV, but with an ε₂ of 3.5 that is too damped to count as a plasmon. With such a loss a zero counts only if its width is under a fifth of its energy, and this one's width is more than that energy. The mean ε has no plasmon up to 24 eV.", "The mean ε₂ of the transitions between bands is already over 1 at 0.3 eV, the lowest energy that is looked at, so no onset is given.", "At 633 nm, depending on the polarisation, it reflects 66% across c and 59% along c, a contrast of 7 points.", "The absorption of a small sphere of it in water has no strong, clear peak between 0.5 and 5 eV, but rises to 85 μm² per μm³ by 5 eV. The sphere's plasmon needs ε₁ near −3.5 and a small ε₂.", "From 6.55 eV to 8 eV, the highest that is looked at, ε₁ is negative for one polarisation and positive for another. But to count as hyperbolic it has to be larger in size than ε₂ in both, and no such range is 0.05 eV wide. Within that stretch it comes nearest at 6.92 eV, where ε is −0.41 + 3.5i across c and 0.43 + 3.5i along c."]}, "run_times": {"this_property": ["r²SCAN single point with independent-particle optics (4 atoms, 972 k-points, 36 empty bands, k·p interpolation between 486 of the k-points): 25 s on 16 vCPUs (Intel Xeon)."]}}